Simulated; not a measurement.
{"material": "amorphous Ti₀.₆Hf₀.₄O₂ on monolayer WSe₂", "family": "amorphous insulators on monolayer channels", "design": {"channel": "WSe2", "host": "Ti", "guest": "Hf", "share": 0.4, "nitrogen": 0}, "what": "one cell of amorphous Ti₀.₆Hf₀.₄O₂", "formula": "Hf14Ti21O70", "method": "Quenched from the melt with the learned potential PET-MAD, which also gave the vibrations, and relaxed with its cell in r²SCAN (our DFT code). The gap with vibrations is from one snapshot, so its difference from the gap at rest is noisy. A gap is at Γ. It passes over one filled level for every 20 anions, and up to as many empty ones that are spread over fewer than ten atoms. The optical permittivity is from r²SCAN in VASP.", "check_against_measurements": {"summary": "This method failed its check, against 20 barriers for holes by photoemission on MoS₂ and WS₂ of one or more layers. A change of insulator was 1.31 eV off (root mean square), where 0.5 was allowed and predicting no change gives 1.28. The values were 1.0 eV off, and the worst, one each of TiO₂ and ZnO, 2.5 eV. Three changes of channel on silica were 0.95 eV off, against 0.57. Six conduction edges by internal photoemission were from 0.4 eV too low to 1.4 eV too high. These figures are from before hydrogen was tethered to the anions in the melt. The channel's gap, which the barrier for electrons subtracts, is unchecked, as are the density, the permittivity and the bonds.", "properties": {}}, "caveats": ["By our own rule, a cell is partly crystallised if its cations' strongest Bragg peak is over half a perfect crystal's. Glassy ones have 0.15 to 0.4 of it, and some lie between.", "The hybrid's gaps of these glasses can miss those of real films by about 2 eV either way. Silica's is 9.9 eV against a measured 8.9 (Afanas'ev and Stesmans, 2000)."], "quench_ps": 14.1, "partly_crystallised": false, "density_g_cm3": 5.328, "optical_permittivity_zz": 4.321, "gap_ev": {"r2scan": 3.686, "hse06": 4.935, "dielectric_dependent_pbe0": 5.52, "dielectric_dependent_pbe0_with_vibrations": 5.211}, "cations": {"Hf": {"anions_around": 6.286, "median_bond_angstrom": 2.106}, "Ti": {"anions_around": 5.238, "median_bond_angstrom": 1.9}}, "largest_force_left_ev_angstrom": 0.035, "structure_from_learned_potential": {"lattice_angstrom": [[11.316, 0.0, 0.0], [0.0, 11.316, 0.0], [0.0, 0.0, 11.316]], "sites_fractional": [["Ti", 0.4198, 0.018, 0.8573], ["O", 0.9819, 0.7351, 0.2996], ["Ti", 0.8071, 0.6573, 0.7251], ["Ti", 0.7525, 0.0953, 0.9891], ["Hf", 0.5467, 0.4471, 0.7322], ["O", 0.9225, 0.6577, 0.8655], ["O", 0.4937, 0.8515, 0.8406], ["Ti", 0.9868, 0.5059, 0.8263], ["Ti", 0.9254, 0.7278, 0.4477], ["O", 0.0557, 0.3466, 0.7607], ["Ti", 0.956, 0.68, 0.1559], ["O", 0.4647, 0.502, 0.572], ["O", 0.567, 0.4496, 0.9099], ["O", 0.9692, 0.5621, 0.4581], ["O", 0.7288, 0.2133, 0.3491], ["O", 0.7296, 0.3511, 0.1344], ["O", 0.1164, 0.7137, 0.5203], ["Hf", 0.3598, 0.7397, 0.8523], ["O", 0.2994, 0.9041, 0.9354], ["O", 0.8941, 0.5225, 0.6972], ["O", 0.93, 0.0553, 0.2425], ["Ti", 0.6549, 0.1455, 0.746], ["O", 0.1046, 0.1469, 0.3933], ["Hf", 0.0461, 0.2169, 0.5556], ["Hf", 0.345, 0.1455, 0.153], ["O", 0.3451, 0.4214, 0.0562], ["Ti", 0.7548, 0.1146, 0.4678], ["O", 0.7462, 0.7946, 0.8326], ["O", 0.1484, 0.5195, 0.8767], ["O", 0.1184, 0.9489, 0.6354], ["O", 0.7608, 0.9846, 0.6931], ["O", 0.098, 0.4073, 0.1285], ["O", 0.9143, 0.0851, 0.4974], ["O", 0.1112, 0.9345, 0.2165], ["Hf", 0.9318, 0.9491, 0.6319], ["O", 0.6816, 0.1749, 0.5934], ["O", 0.4148, 0.0914, 0.3063], ["Ti", 0.0305, 0.0003, 0.3453], ["Hf", 0.2028, 0.5266, 0.0394], ["O", 0.3002, 0.3096, 0.267], ["O", 0.5553, 0.2614, 0.7923], ["O", 0.8646, 0.7757, 0.0697], ["Hf", 0.2243, 0.8283, 0.0976], ["Hf", 0.1222, 0.2918, 0.2759], ["O", 0.2098, 0.2586, 0.6206], ["Ti", 0.3664, 0.9378, 0.3186], ["O", 0.1985, 0.5075, 0.6293], ["O", 0.9411, 0.3283, 0.2795], ["Hf", 0.9017, 0.3757, 0.1086], ["O", 0.8669, 0.9828, 0.9911], ["O", 0.9195, 0.4014, 0.9277], ["O", 0.5302, 0.0303, 0.7185], ["O", 0.5425, 0.3653, 0.3342], ["Ti", 0.2179, 0.3782, 0.7196], ["Ti", 0.8989, 0.4155, 0.4183], ["O", 0.2988, 0.0525, 0.7714], ["O", 0.4427, 0.6169, 0.759], ["O", 0.6731, 0.1196, 0.1262], ["O", 0.2373, 0.7958, 0.7408], ["O", 0.362, 0.3789, 0.8008], ["Ti", 0.6384, 0.8201, 0.443], ["O", 0.0984, 0.3793, 0.437], ["O", 0.8847, 0.5424, 0.1533], ["O", 0.9004, 0.3151, 0.5382], ["Ti", 0.4245, 0.4031, 0.2244], ["Hf", 0.0245, 0.0426, 0.0838], ["O", 0.921, 0.199, 0.0401], ["O", 0.5621, 0.6413, 0.4444], ["O", 0.3022, 0.7787, 0.2545], ["O", 0.6399, 0.0294, 0.898], ["O", 0.4046, 0.1412, 0.9745], ["Ti", 0.1404, 0.5421, 0.4854], ["O", 0.3638, 0.7318, 0.5407], ["Hf", 0.4565, 0.3259, 0.9458], ["Hf", 0.1526, 0.9547, 0.8242], ["O", 0.4919, 0.2767, 0.1315], ["Hf", 0.3935, 0.6704, 0.3558], ["O", 0.8706, 0.7632, 0.6189], ["Ti", 0.8836, 0.8218, 0.9182], ["O", 0.7877, 0.1917, 0.8489], ["O", 0.2563, 0.5601, 0.3819], ["O", 0.6894, 0.97, 0.4377], ["Ti", 0.6333, 0.8983, 0.7474], ["O", 0.4443, 0.5598, 0.231], ["O", 0.4961, 0.8408, 0.3539], ["Ti", 0.6462, 0.2511, 0.2167], ["O", 0.9837, 0.1256, 0.7025], ["O", 0.0848, 0.8896, 0.9952], ["O", 0.975, 0.8877, 0.4598], ["O", 0.3312, 0.9685, 0.1501], ["O", 0.978, 0.8932, 0.7987], ["O", 0.7707, 0.7436, 0.4029], ["O", 0.7535, 0.4761, 0.4002], ["Hf", 0.9658, 0.2207, 0.8551], ["O", 0.6449, 0.388, 0.5933], ["O", 0.1636, 0.1593, 0.1507], ["Ti", 0.2131, 0.8281, 0.569], ["O", 0.1123, 0.6689, 0.107], ["O", 0.6585, 0.5963, 0.6964], ["O", 0.2604, 0.9241, 0.441], ["Ti", 0.6049, 0.4597, 0.4622], ["O", 0.0895, 0.1045, 0.9151], ["O", 0.598, 0.8088, 0.6081], ["Ti", 0.4946, 0.6624, 0.606], ["O", 0.3083, 0.6808, 0.0096]]}, "structure_after_r2scan": {"lattice_angstrom": [[11.212, -0.162, 0.132], [-0.162, 11.381, -0.157], [0.132, -0.157, 11.301]], "sites_fractional": [["Ti", 0.4219, 0.0152, 0.861], ["O", 0.9873, 0.7314, 0.2982], ["Ti", 0.8088, 0.6537, 0.7248], ["Ti", 0.7506, 0.0952, 0.997], ["Hf", 0.5438, 0.4449, 0.7267], ["O", 0.925, 0.6567, 0.8669], ["O", 0.4943, 0.8508, 0.8444], ["Ti", 0.9851, 0.5053, 0.8267], ["Ti", 0.9303, 0.7282, 0.4472], ["O", 0.0532, 0.345, 0.7518], ["Ti", 0.9484, 0.6794, 0.1548], ["O", 0.4617, 0.4993, 0.5699], ["O", 0.5673, 0.4521, 0.9043], ["O", 0.9717, 0.5636, 0.4594], ["O", 0.718, 0.2149, 0.3551], ["O", 0.7278, 0.3395, 0.1382], ["O", 0.1207, 0.719, 0.5139], ["Hf", 0.3569, 0.7394, 0.8519], ["O", 0.2969, 0.9024, 0.9391], ["O", 0.8941, 0.5173, 0.6986], ["O", 0.9225, 0.0588, 0.2451], ["Ti", 0.6569, 0.1425, 0.7534], ["O", 0.1047, 0.1528, 0.3929], ["Hf", 0.0444, 0.2254, 0.5578], ["Hf", 0.3454, 0.1481, 0.154], ["O", 0.3429, 0.4245, 0.0541], ["Ti", 0.7592, 0.1181, 0.4681], ["O", 0.7455, 0.7887, 0.8334], ["O", 0.1503, 0.5149, 0.8754], ["O", 0.1227, 0.9473, 0.6384], ["O", 0.7652, 0.9808, 0.6989], ["O", 0.0974, 0.4071, 0.1297], ["O", 0.9185, 0.0853, 0.4981], ["O", 0.1039, 0.9371, 0.2185], ["Hf", 0.9357, 0.9513, 0.6335], ["O", 0.6962, 0.1712, 0.6032], ["O", 0.4294, 0.0973, 0.2992], ["Ti", 0.0225, 0.0076, 0.3471], ["Hf", 0.2015, 0.528, 0.0382], ["O", 0.2999, 0.3114, 0.2645], ["O", 0.556, 0.2587, 0.7932], ["O", 0.8576, 0.7739, 0.0731], ["Hf", 0.2201, 0.8303, 0.1013], ["Hf", 0.1207, 0.2941, 0.2748], ["O", 0.2147, 0.2673, 0.6127], ["Ti", 0.3784, 0.9431, 0.3161], ["O", 0.1963, 0.5142, 0.6285], ["O", 0.9379, 0.3276, 0.2809], ["Hf", 0.9007, 0.3742, 0.1121], ["O", 0.8603, 0.9802, 0.996], ["O", 0.9225, 0.399, 0.9304], ["O", 0.5343, 0.0235, 0.7204], ["O", 0.5371, 0.3688, 0.3297], ["Ti", 0.2192, 0.3851, 0.715], ["Ti", 0.8976, 0.4161, 0.4212], ["O", 0.3038, 0.0462, 0.773], ["O", 0.4415, 0.6187, 0.7566], ["O", 0.6623, 0.1115, 0.1326], ["O", 0.2373, 0.7945, 0.7403], ["O", 0.3629, 0.3798, 0.7969], ["Ti", 0.642, 0.8193, 0.4417], ["O", 0.0972, 0.3831, 0.4375], ["O", 0.8779, 0.5396, 0.1569], ["O", 0.8948, 0.3133, 0.5364], ["Ti", 0.424, 0.4102, 0.2178], ["Hf", 0.0207, 0.0426, 0.0853], ["O", 0.9207, 0.1972, 0.0431], ["O", 0.5601, 0.6412, 0.4405], ["O", 0.3034, 0.7822, 0.2522], ["O", 0.6359, 0.0322, 0.9027], ["O", 0.4011, 0.1412, 0.9758], ["Ti", 0.1423, 0.5463, 0.4841], ["O", 0.3647, 0.7295, 0.5378], ["Hf", 0.4555, 0.3277, 0.9426], ["Hf", 0.1527, 0.9507, 0.8273], ["O", 0.4916, 0.2832, 0.1251], ["Hf", 0.3959, 0.6761, 0.3488], ["O", 0.8748, 0.758, 0.6199], ["Ti", 0.8812, 0.8203, 0.9216], ["O", 0.7903, 0.1889, 0.8552], ["O", 0.2587, 0.5602, 0.3748], ["O", 0.6946, 0.9706, 0.4437], ["Ti", 0.6353, 0.8935, 0.7484], ["O", 0.4502, 0.5656, 0.2233], ["O", 0.5044, 0.8418, 0.3473], ["Ti", 0.6366, 0.2453, 0.2226], ["O", 0.9856, 0.126, 0.7018], ["O", 0.0791, 0.8883, 0.9972], ["O", 0.9767, 0.8893, 0.46], ["O", 0.3277, 0.9725, 0.1535], ["O", 0.9753, 0.8937, 0.8003], ["O", 0.7745, 0.7447, 0.4017], ["O", 0.7543, 0.4784, 0.404], ["Hf", 0.9692, 0.2195, 0.8568], ["O", 0.633, 0.376, 0.5841], ["O", 0.1613, 0.1592, 0.1506], ["Ti", 0.2205, 0.8314, 0.5693], ["O", 0.1053, 0.6681, 0.1018], ["O", 0.6609, 0.5913, 0.6878], ["O", 0.2799, 0.9276, 0.4454], ["Ti", 0.6005, 0.4575, 0.4597], ["O", 0.0884, 0.1023, 0.9147], ["O", 0.6, 0.8057, 0.6076], ["Ti", 0.4919, 0.6598, 0.6019], ["O", 0.3071, 0.6826, 0.0103]]}, "run_times": ["r²SCAN and HSE06 on the channel in our DFT code, 2 runs (3 to 12 atoms): 24 to 45 s each on 16 vCPUs (AMD EPYC, Intel Xeon).", "melt, quench and vibrations of the glass with PET-MAD, 6 runs (105 atoms): 894 to 1,101 s each on 4 vCPUs (Intel Xeon).", "r²SCAN relaxation of the glass in our DFT code, 6 runs (105 atoms): 194 to 494 s each on 16 vCPUs (AMD EPYC).", "levels of the glass in our DFT code, once with HSE06 and twice with dielectric-dependent PBE0, 6 runs (105 atoms): 345 to 821 s each on 16 vCPUs (AMD EPYC, Intel Xeon).", "melt and quench of the film with PET-MAD, 16 runs (132 atoms): 2,167 to 2,782 s each on 4 vCPUs (AMD EPYC).", "relaxation of the sheet on the film with PET-MAD and D3, 16 runs (168 atoms): 325 to 737 s each on 4 vCPUs (AMD EPYC, Intel Xeon).", "r²SCAN+rVV10 relaxation of the stack in our DFT code, 16 runs (168 atoms): 107 to 567 s each on 16 vCPUs (AMD EPYC, Intel Xeon)."]}